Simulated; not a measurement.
{"formula": "AgZn2GaSe4", "space_group": "Pm", "property": "electronic permittivity and Born charges", "method": {"name": "HSE06 perturbation theory, with the ions held, on the structure from r²SCAN", "program": "dft", "known_error": "In our tests of HSE06 on 19 crystals without moments, the electronic permittivity was typically 2% from the measured one, and at worst 35% too low."}, "notes": ["HSE06, or a U, can also open a gap in a crystal that is really a metal, and an insulator's response then doesn't apply to it.", "The structure's stability wasn't tested in HSE06.", "The remaining notes are on the crystal's structure and ground state.", "r²SCAN puts Cu's and Ag's filled d levels too high, so such a compound's gap is typically 0.6 to 1.1 eV too narrow, and can close."], "caution": "Some of these results are doubtful; see the notes after them.", "structure": {"cell": {"a": 6.748, "b": 4, "c": 7.11, "beta": 89.78}, "sites": [["Ag", "1a", 0, 0, 0], ["Zn", "1a", 0.4991, 0, 0.3402], ["Zn", "1b", 0.0354, 0.5, 0.4972], ["Ga", "1b", 0.4967, 0.5, 0.8173], ["Se", "1a", 0.1427, 0, 0.3367], ["Se", "1a", 0.6165, 0, 0.9944], ["Se", "1b", 0.1497, 0.5, 0.8144], ["Se", "1b", 0.6512, 0.5, 0.4992]], "relaxed_in": "r²SCAN", "starting_structure": "a calculated one from the Materials Project"}, "values": {"electronic_permittivity": null, "refractive_index": null, "principal_refractive_indices": null, "birefringence": null, "reflectance_below_the_gap": null, "electronic_polarisability_Å3_per_formula_unit": null, "electronic_permittivity_tensor": null, "born_charges_e": null}, "ground_state": {"method": "r²SCAN", "program": "dft", "energy_above_hull_meV_per_atom": 57, "magnetic_order": "none"}, "notes_on_the_results": {"notes": ["The numbers that follow are only as calculated, and are too unsure to count as results. The response to a field didn't converge with the k-points of our usual mesh, and no finer one was run.", "Electronic permittivity ε∞, with the ions held: 6.28 along b, and from 6.23 to 6.52 in the plane of a and c, with a mean of 6.34. Well below the gap and above the vibrations, the mean gives a refractive index of 2.519, and the birefringence is 0.058.", "Born charges in e, as means over directions, with their range over an element's sites: Ag +1.03, Zn +2.08 to +2.10, Ga +2.59, Se −2.14 to −1.70.", "The crystal has no gap in r²SCAN, and a separate run found one of 0.56 eV in HSE06.", "Where the gap without exact exchange is narrow or closed, as it is here, HSE06's electronic permittivity can be far off.", "The remaining notes are on the crystal's structure and ground state.", "Another structure of this formula, one from the Materials Project in space group I-42m, lies 48 meV per atom below the crystal."]}, "run_times": {"this_property": ["HSE06 single point (8 atoms, 48 k-points): 22 s on 16 vCPUs (AMD EPYC).", "HSE06 DFPT permittivity and Born charges with their ground state (8 atoms, 48 k-points): 15 min on 16 vCPUs (AMD EPYC).", "Together these used 4.2 vCPU-hours."]}}